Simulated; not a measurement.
{"formula": "Ba2Sr3Mg3", "space_group": "Immm", "property": "magnetic ground state among collinear orders", "method": {"name": "r²SCAN", "program": "dft", "known_error": "On metals with no moment on V to Ni or in an f shell in our tests, it told rightly whether a magnet has a net moment or is an antiferromagnet in 4 of 7, gave moments to 7 of 18 that have no magnetic order, and made weak magnets' moments several times too large. Its competing phases and elements may have used any of our builds. Put on one zero, their energies agreed within 0.13 meV per atom in nine of ten, but about one magnetic run in fifty ended in another state."}, "notes": ["The moments are spins alone, and a site's is that within a sphere whose radius is about 0.4 of its atom's shortest bond.", "A label such as Mg1 counts that element's sites, in the structure's order.", "The polarisation is averaged over about 0.1 eV, and is negative since it favours the spin of the negative moments."], "caution": "Some of these results are doubtful; see the notes after them.", "structure": {"cell": {"a": 4.435, "b": 6.128, "c": 25.483}, "sites": [["Ba", "4i", 0, 0, 0.2282], ["Sr", "2a", 0, 0, 0], ["Sr", "4j", 0.5, 0, 0.3856], ["Mg", "2c", 0.5, 0.5, 0], ["Mg", "4j", 0.5, 0, 0.1114]], "relaxed_in": "r²SCAN", "starting_structure": "a calculated one from the Alexandria database"}, "values": {"magnetic_order": "ferrimagnetic", "kind_of_order_is_decided_in_this_method": true, "net_moment_μB_per_formula_unit": 0.02, "magnetisation_T": 0.001, "site_moments_μB": {"Ba": -0.03, "Mg1": -0.06, "Mg2": 0.06}, "spin_polarisation_at_fermi_level_percent": -21, "list_of_orders": [{"order": "weak moments", "energy_meV_per_magnetic_atom": 0}, {"order": "no moments", "energy_meV_per_magnetic_atom": 42}]}, "ground_state": {"method": "r²SCAN", "program": "dft", "energy_above_hull_meV_per_atom": 70}, "notes_on_the_results": {"notes": ["By their coarse meshes of k-points, the list's energies can be several meV off.", "Spins are opposed in all of the Mg1–Mg2 pairs at 4.18 Å and in none of the Mg1–Mg1 pairs at 4.44 Å. DFT often gives a metal weak moments that the real one lacks, so this one's may not be real.", "This is the lowest state found from two collinear starts. The list's distances and energies, per Mg, are from rougher runs with fewer k-points, on the structure relaxed from parallel spins. With the two compared states relaxed and with the full k-points, the best other state whose large spins aren't parallel, which has no moments, lies 42 meV per Mg higher."]}}